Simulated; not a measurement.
{"formula": "NaBa3TaS6", "space_group": "R-3c", "property": "relaxed structure and formation energy", "method": {"name": "r²SCAN+rVV10", "program": "dft"}, "notes": ["A learned potential took the relaxation's first steps, and DFT finished it. No distortion of lower symmetry was looked for, except any that an order of spins or orbitals brings, so the crystal may be unstable against one.", "The values with spin–orbit coupling rest on a further run, with no atom moved. All the others leave it out.", "The hull is built from a list of measured and predicted phases of these elements, in the same method. Most of those were relaxed by a learned potential and then loosely by DFT, which in a few left the potential's cell as it was.", "In our tests the cohesive energies of 22 transition metals missed by 0.4 eV per atom on average, and a compound carries its elements' errors in proportion.", "The formation energy is relative to bcc Na, bcc Ba, bcc Ta and orthorhombic S₈.", "Our list of phases has no other structure of this formula, so none was compared.", "The gap in r²SCAN+rVV10 is typically 20 to 30% too narrow, by our tests.", "With spin–orbit coupling a gap in r²SCAN+rVV10 is usually too narrow, so it needn't be nearer the real one than the gap without."], "structure": {"cell": {"a": 11.891, "c": 14.07}, "sites": [["Na", "6a", 0, 0, 0.25], ["Ba", "18e", 0.3702, 0, 0.25], ["Ta", "6b", 0, 0, 0], ["S", "36f", 0.0242, 0.1789, 0.397]], "relaxed_in": "r²SCAN+rVV10", "before_relaxation": {"source": "a guess, made by putting other elements into another crystal's structure, and relaxing or resizing it with learned potentials", "space_group": "R-3c", "cell": {"a": 11.928, "c": 14.152}, "sites": [["Na", "6a", 0, 0, 0.25], ["Ba", "18e", 0.3693, 0, 0.25], ["Ta", "6b", 0, 0, 0], ["S", "36f", 0.0234, 0.1786, 0.3974]]}}, "values": {"formation_energy_eV_per_atom": -1.986, "energy_above_hull_meV_per_atom": 0, "cohesive_energy_eV_per_atom": 5.13, "band_gap_eV": 1.63, "gap_is_direct": false, "least_direct_gap_eV": 1.66, "density_g_per_cm3": 4.67, "volume_Å3_per_atom": 26.11, "magnetic_order": "none", "formation_energy_with_spin_orbit_eV_per_atom": -1.985, "band_gap_with_spin_orbit_eV": 1.49, "least_direct_gap_with_spin_orbit_eV": 1.49, "dimensions_of_bonding": 3, "is_polar": false, "nearest_neighbours_Å": {"Ta–S": 2.47, "Na–S": 2.88, "Ba–S": 3.16}, "neighbours": {"Na": "6 S at 2.88 Å [distorted NaS₆ trigonal prism]", "Ba": "8 S at 3.16 to 3.32 Å", "Ta": "6 S at 2.47 Å [TaS₆ octahedron]", "S": "1 Ta at 2.47 Å, 1 Na at 2.88 Å and 4 Ba at 3.16 to 3.32 Å"}, "shortest_distances_of_other_pairs_Å": {"Na–Ta": 3.52, "Ba–Ta": 3.94}, "lowest_mixture_of_other_formulas": [{"formula": "NaBaTaS4", "space_group": "P2_1/c", "share_of_atoms": 0.636, "formation_energy_eV_per_atom": -1.65, "structure_is_by_analogy": true}, {"formula": "BaS", "space_group": "Fm-3m", "share_of_atoms": 0.364, "formation_energy_eV_per_atom": -2.448, "structure_is_from": "the Materials Project"}], "energy_above_that_mixture_meV_per_atom": -45}, "notes_on_the_results": {"notes": ["Through its 6 S, Na shares faces with 2 Ta, edges with 9 Ba, and corners with 6 Ba. Through its 8 S, Ba shares faces with 4 Ba and 2 Ta, edges with 3 Na and 4 Ba, and corners with 2 Na, 4 Ba and 2 Ta. Through its 6 S, Ta shares faces with 2 Na and 6 Ba, and corners with 6 Ba.", "The relaxed crystal is itself among the listed phases, one built by analogy with a form of NaBa₃TaO₆.", "No moments survive from a start with parallel spins.", "The band gap is indirect, from the zone-boundary point k = (0.5, 0.5, 0) to Γ. The least direct gap lies at Γ. Here k is in the reciprocal axes of the conventional cell."], "on_the_method": {"known_error": "On compounds with a large volume per atom in our tests, it missed measured formation enthalpies by 0.06 eV per atom and volumes by 1.7% on average. Its competing phases and elements may have used any of our builds. Put on one zero, their energies agreed within 0.13 meV per atom in nine of ten, but about one magnetic run in fifty ended in another state."}}, "run_times": {"relaxation_and_ground_state": ["The learned potential PET-MAD, first guess at the structure, which DFT may not use (22 atoms): 9 s on 4 vCPUs (Intel Xeon).", "r²SCAN+rVV10 single point, 2 runs (22 atoms): 7 s (3×3×3 k-mesh, spin-polarised) and 9 s (80 k-points) on 16 vCPUs (AMD EPYC).", "r²SCAN+rVV10 single point (22 atoms, 3×3×3 k-mesh): 13 s on 4 vCPUs (Intel Xeon).", "r²SCAN+rVV10 relaxation (22 atoms, 3×3×3 k-mesh, 5 steps): 10 s on 16 vCPUs (Intel Xeon).", "r²SCAN+rVV10 single point with band energies, 2 runs (22 atoms, 3×3×3 k-mesh): 5 s (bands at 9 k-points) and 18 s (bands at 27 k-points) on 16 vCPUs.", "r²SCAN+rVV10+SOC single point with band energies, 2 runs (22 atoms, 3×3×3 k-mesh): 13 s (bands at 6 k-points) and 17 s (with a search for the band edges over many further k-points) on 16 vCPUs (AMD EPYC).", "Together these used 23 vCPU-minutes."]}}